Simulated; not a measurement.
{"fragment": "BH2OC(CF3)(CHC(CF3)(O))", "formula": "BC5H3O2F6", "face": "Rh(100)", "about": "Part of a network of reactions for the thermal atomic layer deposition of Rh on itself. The slab was cut from the crystal at rev-vdW-DF2's lattice (a = 3.811 Å), and is 7.6 Å thick, with its lowest 60% of atoms held. In rev-vdW-DF2 its surface energy is 14% above that of the lowest face that was tried, (111). In rev-vdW-DF2's tests of this slab with Cl, CO and an adatom, a finer k-mesh than the energies' moved an energy of adsorption by up to 0.01 eV (0.6%), a wider cell (where the site was the same) by 0.007 eV (0.4%), and more held layers by 0.02 eV (1.1%), where the percentages are of those energies' mean size.", "method": "Plane-wave PAW DFT. rev-vdW-DF2 made the structures and vibrations, from starts that learned potentials proposed, and r²SCAN+rVV10, optB88-vdW and RPBE are single points on those structures. optB88-vdW is close kin to rev-vdW-DF2, so their agreement shows little, and RPBE has no dispersion, so it binds large fragments too weakly. A star marks what is adsorbed. Each fragment is alone in its cell on a clean face, where a film that grows is crowded and rough. Energies are electronic, with no zero-point energy unless they say so. The slab is Rh125, with its lowest 75 atoms held, in a cell of 1.82 nm² by 25 Å, with a dipole correction. Its k-mesh is 2×2 shifted for structures and 3×3 shifted for energies, which are extrapolated from a Gaussian smearing of 0.2 eV. Each energy had a search for lower electronic states. rev-vdW-DF2's also tested for a magnet, and the other methods have spin only where it found one. Free molecules and solids were relaxed in rev-vdW-DF2 too, in cells and meshes of their own, and each method has one cutoff for them and the slab. Atoms count as bonded within 1.22 times the sum of their covalent radii plus 0.1 Å, and hollows of different stacking aren't told apart. Wavenumbers are with the slab held still, so by the reduced mass the stretch of a bond to one of its atoms is too low, by up to about half where that atom is much the lighter.", "search": "The learned potential PET-MAD relaxed 112 starts, which were made by docking it at random sites. It then tried 96 changes to the lowest. Another learned potential relaxed 144 more starts. DFT relaxed 4 of the proposed structures.", "known_errors": ["Against 9 binding energies of H, O and small molecules on Ru, Rh and Ir, derived from measurements, the mean absolute error was 0.33 eV (29% of the mean size) in rev-vdW-DF2, 0.49 (43%) in r²SCAN+rVV10, 0.33 (29%) in optB88-vdW and 0.29 (25%) in RPBE. In rev-vdW-DF2, all of them were too strong. RPBE's error is mostly that of NH₃ and two alkanes, which it binds too weakly or not at all. In rev-vdW-DF2, 7 differences between them of over 0.2 eV (0.61 on average) were 25% off, and 100% had the right sign. So rev-vdW-DF2 missed our pass mark (0.2 eV and 25%, with differences under 50% off and 85% right in sign). Trends between faces are barely tested. No measured case had a halogen, a precursor or a large ligand, or was on Mo or a compound.", "A random 75 early fragments were searched again, about three times as hard and from another seed. In rev-vdW-DF2 that found a state over 0.1 eV lower (3% of a mean formation energy) in 6 of them, by at most 0.8 eV. The larger ones among them had had about 50 to 65 starts on PET-MAD, where later ones have 112."], "first_starts_that_became_something_else_on_PET-MAD": {"BOC(CF3)(CHC(CF3)(O))* + 2 H*": 78, "BHOC(CF3)(CHC(CF3)(O))* + H*": 22, "cyclo[BH2OC(CF3)CHC(CF3)O]*": 2, "cyclo[BHOC(CF3)CHC(CF3)O]* + H*": 1, "others": 1}, "adsorption_energy_eV": {"reaction": "BH2OC(CF3)(CHC(CF3)(O))(g) → BH2OC(CF3)(CHC(CF3)(O))*", "rev-vdW-DF2": -2.55, "r²SCAN+rVV10": -3.31, "optB88-vdW": -2.53, "RPBE": -0.38, "range": "2.93 eV, 134% of their mean size (0.78 eV without RPBE)", "signs": "agree"}, "formation_energy_eV": {"reaction": "BH3(g) + 2 H2O(g) + 5 CH4(g) + 6 HF(g) → BH2OC(CF3)(CHC(CF3)(O))* + 15 H2(g)", "rev-vdW-DF2": 5.63, "r²SCAN+rVV10": 5.68, "optB88-vdW": 5.44, "RPBE": 9.66, "range": "4.22 eV, 64% of their mean size (0.24 eV without RPBE)", "signs": "agree"}, "desorption": {"about": "Whole, by detailed balance with an ideal gas, assuming that every collision sticks with no barrier, on 15 sites a nm². It may react sooner. The adsorbate's atoms vibrate harmonically on a rigid slab, with imaginary modes and those under 50 cm⁻¹ raised to that, which understates the entropy of what is loosely bound.", "°C": [200, 300, 400], "rev-vdW-DF2_zero_point_change_on_adsorbing_eV": -0.18, "free_energy_of_adsorption_at_10_Pa_eV": {"rev-vdW-DF2": [-1.25, -0.95, -0.66], "r²SCAN+rVV10": [-2.0, -1.71, -1.42], "optB88-vdW": [-1.23, -0.93, -0.64]}, "log10_rate_constant_per_s": {"rev-vdW-DF2": [-9.6, -4.7, -1.3], "r²SCAN+rVV10": [-17.6, -11.3, -7.0], "optB88-vdW": [-9.3, -4.5, -1.1], "range": [8.3, 6.8, 5.9]}, "unbound_at_this_structure_or_too_weakly_bound_for_a_rate_in": ["RPBE"]}, "in_rev-vdW-DF2": {"bonded": "B to 2 Rh; H to 1 Rh; C to 1 Rh (×3); O to 2 Rh", "bonds_to_the_slab_Å": {"B1–Rh(s)": [2.18, 2.3], "H2–Rh(s)": [1.64], "C5–Rh(s)": [2.1], "C6–Rh(s)": [2.13], "C8–Rh(s)": [2.21], "O9–Rh(s)": [2.11, 2.16]}, "own_bonds_Å": {"B1–H2": 1.49, "B1–H3": 1.21, "B1–O4": 1.4, "O4–C5": 1.41, "C5–C6": 1.5, "C6–C8": 1.47, "C8–O9": 1.33, "C8–C10": 1.54, "C10–F11": 1.35, "C10–F12": 1.36, "C10–F13": 1.36, "C5–C14": 1.55, "C14–F15": 1.35, "C14–F16": 1.36, "C14–F17": 1.35}, "bader_charge_e": -0.79, "bader_charges_e": {"B1": 1.44, "O4": -1.25, "C5": 0.44, "C6": -0.09, "C8": 0.58, "O9": -0.98, "C10": 1.76, "F11": -0.64, "F12": -0.61, "F13": -0.64, "C14": 1.76, "F15": -0.64, "F16": -0.61, "F17": -0.64}, "work_function_eV": {"clean": 5.37, "with_it": 5.61}, "d_band_centre_of_the_bonded_atoms_when_clean_eV": -1.69, "largest_move_of_a_slab_atom_Å": 0.15, "wavenumbers_cm-1": "44 49 53 64 67 79 113 142 164 189 203 212 254 279 325 345 360 373 406 436 462 474 509 521 543 553 578 626 651 667 687 752 786 892 897 943 978 1016 1050 1064 1078 1095 1114 1121 1179 1191 1276 1332 1781 2459 2986", "poses_and_their_eV_above_it_on_the_structures_mesh": [["B to 2 Rh; H to 1 Rh; C to 1 Rh (×3); O to 2 Rh", 0.0], ["B to 2 Rh; H to 1 Rh; O to 1 Rh; C to 1 Rh (×3); O to 2 Rh", 0.11], ["B to 2 Rh; H to 1 Rh; C to 1 Rh (×3); O to 2 Rh", 0.4]], "structure_Å": "B1 0.00 0.00 1.85; H2 -1.46 0.26 1.73; H3 0.10 -1.02 2.50; O4 0.71 1.06 2.41; C5 0.77 2.43 2.06; C6 -0.60 3.04 2.02; H7 -1.33 2.49 2.63; C8 -0.85 4.49 2.04; O9 0.00 5.43 1.66; C10 -1.82 4.96 3.15; F11 -2.15 6.26 3.03; F12 -1.23 4.79 4.36; F13 -2.96 4.23 3.15; C14 1.78 2.99 3.09; F15 2.03 4.31 2.94; F16 1.30 2.83 4.35; F17 2.96 2.34 3.02; Rh(s) 1.38 -0.04 0.01; Rh(s) -1.32 -0.01 0.11; Rh(s) 1.37 2.66 0.06; Rh(s) -1.31 2.69 0.04; Rh(s) -1.42 5.39 0.11; Rh(s) 1.45 5.36 0.06"}, "doubts": ["Some of these results are doubtful; see the notes after them."], "notes_on_the_results": {"doubts": ["In DFT 1 of its 4 starts didn't stay whole, and the lowest of those became BOC(CF3)(CHC(CF3)(O))* + 2 H*, so this minimum may be a high and short-lived one, whose energy is no guide to how strongly the face binds it."]}, "run_times": ["a search for a fragment's poses with the learned potential PET-MAD (142 atoms): 2,905 s on 16 vCPUs (Intel Xeon).", "relaxations with a learned potential, and not DFT (142 atoms): 43 s on one shared H100.", "rev-vdW-DF2 relaxation of a slab, 5 runs (125 to 142 atoms): 209 to 777 s each on 16 vCPUs (AMD EPYC, Intel Xeon).", "a run of the DFT code that needed more memory, 2 runs (125 to 142 atoms): 325 to 912 s each on 16 vCPUs (AMD EPYC, Intel Xeon).", "rev-vdW-DF2 single point on a slab, with a search for lower electronic states, 2 runs (125 to 142 atoms): 494 to 1,073 s each on 32 vCPUs (Intel Xeon).", "r²SCAN+rVV10 single point on a slab, with a search for lower electronic states, 2 runs (125 to 142 atoms): 494 to 561 s each on 16 vCPUs (AMD EPYC, Intel Xeon).", "optB88-vdW single point on a slab, with a search for lower electronic states, 2 runs (125 to 142 atoms): 151 to 259 s each on 16 vCPUs (AMD EPYC).", "RPBE single point on a slab, with a search for lower electronic states, 2 runs (125 to 142 atoms): 159 to 285 s each on 16 vCPUs (AMD EPYC, Intel Xeon).", "rev-vdW-DF2 single point on a slab, with a search for lower electronic states (125 atoms): 210 s on 16 vCPUs (Intel Xeon).", "rev-vdW-DF2 force constants of an adsorbate by finite differences in the DFT code, 3 runs (142 atoms): 1,681 to 3,038 s each on 16 vCPUs (AMD EPYC, Intel Xeon)."]}